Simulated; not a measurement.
{"formula": "Pd3AuIn", "space_group": "Cmcm", "property": "Mössbauer parameters", "of": {"nucleus": "197Au"}, "method": {"name": "r²SCAN", "program": "dft", "known_error": "Those of linear gold(I) were 11 to 38% too small, and those of square-planar gold(III) up to 1.9 mm/s off, most of all where the measured one is near zero."}, "notes": ["Spin–orbit coupling is left out, which can move the gradients at and beside Au and In. In our tests it moved some heavy elements' by next to nothing, and Bi's in Bi₂Se₃ by over half."], "structure": {"cell": {"a": 4.613, "b": 12.71, "c": 5.716}, "sites": [["Pd", "4c", 0, 0.0003, 0.25], ["Pd", "8f", 0, 0.1874, 0.5032], ["Au", "4c", 0, 0.3802, 0.25], ["In", "4c", 0, 0.6184, 0.25]], "relaxed_in": "r²SCAN", "starting_structure": "a calculated one from the Alexandria database"}, "values": {"sites": {"Au": {"isomer_shift_mm_per_s": null, "quadrupole_splitting_mm_per_s": -1.48, "Vzz_1e21_V_per_m2": -13.7, "asymmetry": 0.29, "Vzz_axis": "along a"}}}, "ground_state": {"method": "r²SCAN", "program": "dft", "energy_above_hull_meV_per_atom": 88, "magnetic_order": "none"}, "notes_on_the_results": {"notes": ["The parameters are for atoms at rest. Velocities are for the γ ray of 77.3 keV. The splitting has the sign of eQVzz, for the ground level's tabulated quadrupole moment Q of +547 mb (Stone, IAEA, INDC(NDS)-0833, 2021).", "At Au the isomer shift comes out as +1.70 mm/s.", "By Löwdin's projections in the DFT code, Au's d orbitals hold 9.70 electrons, and dxy + dx²−y² − (dxz + dyz)/2 − dz² is −0.01, with z along the axis of Vzz. These counts move charge from anions to cations, so they compare only between sites with like neighbours, and to about 0.03 electron. A positive imbalance makes Vzz more positive, but uneven p orbitals, which aren't counted, often outweigh it.", "The isomer shift is against a source in Pt, from the density at the nucleus by a straight line that is fitted to the measured shifts of 12 sites. It misses those by nearly a fifth of their range, so the shift isn't given as a value."]}, "run_times": {"this_property": ["r²SCAN single point with electric field gradients (10 atoms, 2,352 k-points): 26 s on 16 vCPUs (Intel Xeon).", "r²SCAN single point with electric field gradients on a coarser k-mesh as a check (10 atoms, 1,200 k-points): 93 s on 4 vCPUs (Intel Xeon).", "r²SCAN single point (10 atoms, 576 k-points): 31 s on 4 vCPUs (AMD EPYC).", "Together these used 15 vCPU-minutes."]}}